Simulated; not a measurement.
{"formula": "CsAuSnSe3", "space_group": "C2/m", "property": "effective masses", "method": {"name": "r²SCAN+rVV10 without spin–orbit coupling or phonons, as the bare bands' conductivity masses, averaged over each edge's carriers at 300 K", "program": "The DFT code and BoltzTraP2 26.3.1", "known_error": "In our tests against HSE06 with spin–orbit coupling, r²SCAN's mean masses were 8% off for the electrons of 12 semiconductors and 13% off for the holes of nine, which were mostly too light."}, "notes": ["A carrier's mass is the harmonic mean over directions.", "The distance to the next band is the least at one k-point, among the states within 0.1 eV of the edge.", "Spin–orbit coupling on its heavy atoms can change the masses markedly.", "Coordinates of k are in the reciprocal axes of the conventional cell.", "The remaining notes are on the crystal's structure and ground state.", "The gap in r²SCAN+rVV10 is typically 20 to 30% too narrow, by our tests."], "values": {"electron_mass_mₑ": 0.46, "electron_masses_by_direction_mₑ": {"along b": 0.24, "at 3° from a": 0.52, "at 3° from the normal to the ab plane": 2.5}, "electron_density_of_states_mass_mₑ": 0.75, "effective_density_of_conduction_states_at_300_K_per_cm3": 1.6e+19, "conduction_bottom_at": "zone-boundary point k = (0, 0, 0.5)", "distance_to_the_next_conduction_band_eV": 0.04, "hole_mass_mₑ": 0.9, "hole_masses_by_direction_mₑ": {"along b": 0.34, "at 9° from the normal to the bc plane": 3.6, "at 9° from c": 9.5}, "hole_density_of_states_mass_mₑ": 2.4, "effective_density_of_valence_states_at_300_K_per_cm3": 9.6e+19, "valence_top_at": "near k = (0.01, 0, 0.2)", "distance_to_the_next_valence_band_eV": 0.04}, "structure": {"cell": {"a": 14.27, "b": 7.828, "c": 7.651, "beta": 111.13}, "sites": [["Cs", "4i", 0.1538, 0, 0.7642], ["Au", "4g", 0, 0.2109, 0], ["Sn", "4i", 0.4199, 0, 0.623], ["Se", "4i", 0.3866, 0, 0.2665], ["Se", "8j", 0.1419, 0.2215, 0.2926]], "relaxed_in": "r²SCAN+rVV10", "starting_structure": "a calculated one from the Alexandria database"}, "ground_state": {"method": "r²SCAN+rVV10", "program": "dft", "energy_above_hull_meV_per_atom": 18, "magnetic_order": "none"}, "run_times": {"this_property": ["r²SCAN+rVV10 single point with band energies, 6 runs (12 atoms, 24 k-points): from 12 s (bands at 40 k-points) to 48 s (bands at 320 k-points) on 16 vCPUs (Intel Xeon), summing to 3.1 min.", "r²SCAN+rVV10 single point with band energies (12 atoms, 24 k-points, bands at 1 k-point): 8 s on 4 vCPUs (AMD EPYC).", "BoltzTraP2, band interpolation and Boltzmann transport (12 atoms, 6 bands, 775 irreducible k-points): 23 s on 4 vCPUs (Intel Xeon).", "Together these used 51 vCPU-minutes."]}}